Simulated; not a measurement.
{"material": "amorphous Ga₀.₈Sc₀.₂O₁.₅ on 4H-SiC", "family": "amorphous insulators on GaN and silicon carbide", "design": {"channel": "4H-SiC", "host": "Ga", "guest": "Sc", "share": 0.2, "nitrogen": 0}, "what": "one periodic stack of amorphous Ga₀.₈Sc₀.₂O₁.₅ and 4H-SiC(0001), with two interfaces", "formula": "Ga35Sc9C120H24O78Si120", "method": "Quenched from the melt with the learned potential PET-MAD, and partly relaxed in r²SCAN with the channel's inner planes held. The barriers use this stack's line-up, HSE06 edges for the channel, and dielectric-dependent PBE0 edges for the vibrating glass. The channel is two mirrored halves, whose backs are capped with hydrogen and face each other across a gap.", "check_against_measurements": {"summary": "Barriers for holes were compared with 18 photoemission values from three groups, mostly of simple oxides on GaN. A change of insulator within one group's values was 0.63 eV off, against 1.03 eV for predicting no change, but among the metal oxides alone it was hardly better than predicting no change. Barriers for electrons failed the same check (1.6 eV off, no better than no change), and oxynitrides, the interface's own dipole and the other properties are unchecked.", "properties": {"barrier for holes": {"bar": "missed, with an error in a change of 0.63 eV, where 0.5 was allowed and predicting no change gives 1.03", "least_change_taken_as_resolved": "0.65 eV"}}, "failed": {"barrier for electrons": "an error in a change of 1.63 eV, against a bar of 0.50 and 1.60 for predicting no change"}}, "known_limit": "Against 12 measured cases on GaN and SiC, ten of this method's conduction edges were within about 0.8 eV, as often high as low. MgO's was about 3 eV too low, and that of an oxide of Al and Ti 1.5 eV too high. So a change in the barrier for electrons between insulators was no better than predicting none.", "caveats": ["By our own rule, a cell is partly crystallised if its cations' strongest Bragg peak is over half a perfect crystal's. Glassy ones have 0.15 to 0.4 of it, and some lie between.", "The hybrid's gaps of these glasses can miss those of real films by about 2 eV either way. Silica's is 9.9 eV against a measured 8.9 (Afanas'ev and Stesmans, 2000), and MgO's barriers on GaN are 2.3 eV for holes and 0.1 for electrons, against a measured 1.2 and 2.8 (Supardan and colleagues, 2019)."], "quench_ps": 14.4, "partly_crystallised": false, "strongest_bragg_peak_of_the_cations": 0.325, "barriers_ev": {"electrons": -0.748, "holes": 2.759}, "r2scan_gap_at_one_k_point_ev": 1.758, "largest_force_left_ev_angstrom": 0.052, "structure_from_learned_potential": {"lattice_angstrom": [[9.228, 5.328, 0.0], [-9.228, 5.328, 0.0], [0.0, 0.0, 45.038]], "sites_fractional": [["Si", 0.9987, 0.5039, 0.6096], ["Si", 0.1659, 0.838, 0.6079], ["Si", 0.9972, 0.0046, 0.6086], ["Si", 0.165, 0.3375, 0.6102], ["Si", 0.3303, 0.6698, 0.6088], ["Si", 0.3335, 0.1713, 0.608], ["Si", 0.5004, 0.5049, 0.6077], ["Si", 0.6675, 0.837, 0.6087], ["Si", 0.499, 0.0046, 0.6091], ["Si", 0.6644, 0.3348, 0.6075], ["Si", 0.8299, 0.6684, 0.6083], ["Si", 0.8311, 0.1696, 0.6089], ["C", 0.1641, 0.6684, 0.5944], ["C", 0.3331, 0.0044, 0.5943], ["C", 0.1655, 0.1708, 0.595], ["C", 0.3318, 0.5023, 0.5951], ["C", 0.499, 0.8359, 0.5954], ["C", 0.4998, 0.3376, 0.5941], ["C", 0.6656, 0.6701, 0.5941], ["C", 0.8315, 0.0039, 0.5944], ["C", 0.6664, 0.1697, 0.5942], ["C", 0.8327, 0.5024, 0.5948], ["C", 0.9968, 0.8363, 0.595], ["C", 0.9991, 0.3368, 0.5957], ["Si", 0.166, 0.6666, 0.5528], ["Si", 0.3334, 0.0008, 0.5527], ["Si", 0.1663, 0.1675, 0.5529], ["Si", 0.3327, 0.5001, 0.5529], ["Si", 0.4997, 0.8337, 0.5531], ["Si", 0.4999, 0.3339, 0.5523], ["Si", 0.6665, 0.6673, 0.5524], ["Si", 0.8329, 0.0007, 0.5527], ["Si", 0.6667, 0.1669, 0.5526], ["Si", 0.8336, 0.5004, 0.5527], ["Si", 0.9993, 0.8339, 0.5529], ["Si", 1.0, 0.334, 0.5532], ["C", 0.1667, 0.5, 0.5387], ["C", 0.3333, 0.8333, 0.5387], ["C", 0.1667, 1.0, 0.5387], ["C", 0.3333, 0.3333, 0.5387], ["C", 0.5, 0.6667, 0.5387], ["C", 0.5, 0.1667, 0.5387], ["C", 0.6667, 0.5, 0.5387], ["C", 0.8333, 0.8333, 0.5387], ["C", 0.6667, 1.0, 0.5387], ["C", 0.8333, 0.3333, 0.5387], ["C", 0.0, 0.6667, 0.5387], ["C", 0.0, 0.1667, 0.5387], ["Si", 0.1667, 0.5, 0.4967], ["Si", 0.3333, 0.8333, 0.4967], ["Si", 0.1667, 1.0, 0.4967], ["Si", 0.3333, 0.3333, 0.4967], ["Si", 0.5, 0.6667, 0.4967], ["Si", 0.5, 0.1667, 0.4967], ["Si", 0.6667, 0.5, 0.4967], ["Si", 0.8333, 0.8333, 0.4967], ["Si", 0.6667, 1.0, 0.4967], ["Si", 0.8333, 0.3333, 0.4967], ["Si", 0.0, 0.6667, 0.4967], ["Si", 0.0, 0.1667, 0.4967], ["C", 0.1667, 0.6667, 0.4827], ["C", 0.3333, 0.0, 0.4827], ["C", 0.1667, 0.1667, 0.4827], ["C", 0.3333, 0.5, 0.4827], ["C", 0.5, 0.8333, 0.4827], ["C", 0.5, 0.3333, 0.4827], ["C", 0.6667, 0.6667, 0.4827], ["C", 0.8333, 0.0, 0.4827], ["C", 0.6667, 0.1667, 0.4827], ["C", 0.8333, 0.5, 0.4827], ["C", 0.0, 0.8333, 0.4827], ["C", 0.0, 0.3333, 0.4827], ["Si", 0.1667, 0.6667, 0.4407], ["Si", 0.3333, 0.0, 0.4407], ["Si", 0.1667, 0.1667, 0.4407], ["Si", 0.3333, 0.5, 0.4407], ["Si", 0.5, 0.8333, 0.4407], ["Si", 0.5, 0.3333, 0.4407], ["Si", 0.6667, 0.6667, 0.4407], ["Si", 0.8333, 0.0, 0.4407], ["Si", 0.6667, 0.1667, 0.4407], ["Si", 0.8333, 0.5, 0.4407], ["Si", 0.0, 0.8333, 0.4407], ["Si", 0.0, 0.3333, 0.4407], ["C", 1.0, 0.5, 0.4269], ["C", 0.1667, 0.8333, 0.4269], ["C", 0.0, 0.0, 0.4269], ["C", 0.1667, 0.3333, 0.4269], ["C", 0.3333, 0.6667, 0.4269], ["C", 0.3333, 0.1667, 0.4269], ["C", 0.5, 0.5, 0.4269], ["C", 0.6667, 0.8333, 0.4269], ["C", 0.5, 1.0, 0.4269], ["C", 0.6667, 0.3333, 0.4269], ["C", 0.8333, 0.6667, 0.4269], ["C", 0.8333, 0.1667, 0.4269], ["Si", 1.0, 0.5, 0.3848], ["Si", 0.1667, 0.8333, 0.3848], ["Si", 0.0, 0.0, 0.3848], ["Si", 0.1667, 0.3333, 0.3848], ["Si", 0.3333, 0.6667, 0.3848], ["Si", 0.3333, 0.1667, 0.3848], ["Si", 0.5, 0.5, 0.3848], ["Si", 0.6667, 0.8333, 0.3848], ["Si", 0.5, 1.0, 0.3848], ["Si", 0.6667, 0.3333, 0.3848], ["Si", 0.8333, 0.6667, 0.3848], ["Si", 0.8333, 0.1667, 0.3848], ["C", 0.1667, 0.6667, 0.3708], ["C", 0.3333, 0.0, 0.3708], ["C", 0.1667, 0.1667, 0.3708], ["C", 0.3333, 0.5, 0.3708], ["C", 0.5, 0.8333, 0.3708], ["C", 0.5, 0.3333, 0.3708], ["C", 0.6667, 0.6667, 0.3708], ["C", 0.8333, 0.0, 0.3708], ["C", 0.6667, 0.1667, 0.3708], ["C", 0.8333, 0.5, 0.3708], ["C", 0.0, 0.8333, 0.3708], ["C", 0.0, 0.3333, 0.3708], ["H", 0.1667, 0.6667, 0.3471], ["H", 0.3333, 0.0, 0.3471], ["H", 0.1667, 0.1667, 0.3471], ["H", 0.3333, 0.5, 0.3471], ["H", 0.5, 0.8333, 0.3471], ["H", 0.5, 0.3333, 0.3471], ["H", 0.6667, 0.6667, 0.3471], ["H", 0.8333, 0.0, 0.3471], ["H", 0.6667, 0.1667, 0.3471], ["H", 0.8333, 0.5, 0.3471], ["H", 0.0, 0.8333, 0.3471], ["H", 0.0, 0.3333, 0.3471], ["Si", 0.9987, 0.4963, 0.0019], ["Si", 0.1674, 0.832, 0.9996], ["Si", 0.9985, 0.9975, 0.9995], ["Si", 0.1627, 0.3307, 0.9987], ["Si", 0.3303, 0.6622, 0.9998], ["Si", 0.3288, 0.1611, 0.9983], ["Si", 0.4967, 0.4935, 0.9994], ["Si", 0.662, 0.8273, 0.9994], ["Si", 0.4973, 0.997, 0.0001], ["Si", 0.6685, 0.3314, 0.9996], ["Si", 0.8343, 0.6649, 0.9993], ["Si", 0.8333, 0.1631, 0.0005], ["C", 0.1659, 0.6645, 0.014], ["C", 0.3321, 0.998, 0.0141], ["C", 0.1645, 0.1654, 0.0132], ["C", 0.3305, 0.4958, 0.0137], ["C", 0.4973, 0.8293, 0.0134], ["C", 0.4987, 0.3281, 0.0127], ["C", 0.6659, 0.6629, 0.0133], ["C", 0.8299, 0.9949, 0.0136], ["C", 0.6665, 0.1643, 0.014], ["C", 0.8324, 0.499, 0.014], ["C", 0.9992, 0.8313, 0.0136], ["C", 0.9982, 0.3296, 0.0146], ["Si", 0.1671, 0.6667, 0.0559], ["Si", 0.3331, 0.9999, 0.0557], ["Si", 0.1665, 0.1667, 0.0553], ["Si", 0.3326, 0.499, 0.0555], ["Si", 0.4995, 0.8325, 0.0556], ["Si", 0.4995, 0.332, 0.0552], ["Si", 0.6667, 0.6662, 0.0555], ["Si", 0.8326, 0.9989, 0.0557], ["Si", 0.6666, 0.1664, 0.0558], ["Si", 0.8328, 0.5, 0.056], ["Si", 0.9998, 0.8331, 0.0556], ["Si", 0.9999, 0.3325, 0.0561], ["C", 0.1667, 0.5, 0.0698], ["C", 0.3333, 0.8333, 0.0698], ["C", 0.1667, 1.0, 0.0698], ["C", 0.3333, 0.3333, 0.0698], ["C", 0.5, 0.6667, 0.0698], ["C", 0.5, 0.1667, 0.0698], ["C", 0.6667, 0.5, 0.0698], ["C", 0.8333, 0.8333, 0.0698], ["C", 0.6667, 1.0, 0.0698], ["C", 0.8333, 0.3333, 0.0698], ["C", 0.0, 0.6667, 0.0698], ["C", 0.0, 0.1667, 0.0698], ["Si", 0.1667, 0.5, 0.1118], ["Si", 0.3333, 0.8333, 0.1118], ["Si", 0.1667, 1.0, 0.1118], ["Si", 0.3333, 0.3333, 0.1118], ["Si", 0.5, 0.6667, 0.1118], ["Si", 0.5, 0.1667, 0.1118], ["Si", 0.6667, 0.5, 0.1118], ["Si", 0.8333, 0.8333, 0.1118], ["Si", 0.6667, 1.0, 0.1118], ["Si", 0.8333, 0.3333, 0.1118], ["Si", 0.0, 0.6667, 0.1118], ["Si", 0.0, 0.1667, 0.1118], ["C", 0.1667, 0.6667, 0.1258], ["C", 0.3333, 0.0, 0.1258], ["C", 0.1667, 0.1667, 0.1258], ["C", 0.3333, 0.5, 0.1258], ["C", 0.5, 0.8333, 0.1258], ["C", 0.5, 0.3333, 0.1258], ["C", 0.6667, 0.6667, 0.1258], ["C", 0.8333, 0.0, 0.1258], ["C", 0.6667, 0.1667, 0.1258], ["C", 0.8333, 0.5, 0.1258], ["C", 0.0, 0.8333, 0.1258], ["C", 0.0, 0.3333, 0.1258], ["Si", 0.1667, 0.6667, 0.1677], ["Si", 0.3333, 0.0, 0.1677], ["Si", 0.1667, 0.1667, 0.1677], ["Si", 0.3333, 0.5, 0.1677], ["Si", 0.5, 0.8333, 0.1677], ["Si", 0.5, 0.3333, 0.1677], ["Si", 0.6667, 0.6667, 0.1677], ["Si", 0.8333, 0.0, 0.1677], ["Si", 0.6667, 0.1667, 0.1677], ["Si", 0.8333, 0.5, 0.1677], ["Si", 0.0, 0.8333, 0.1677], ["Si", 0.0, 0.3333, 0.1677], ["C", 1.0, 0.5, 0.1816], ["C", 0.1667, 0.8333, 0.1816], ["C", 0.0, 0.0, 0.1816], ["C", 0.1667, 0.3333, 0.1816], ["C", 0.3333, 0.6667, 0.1816], ["C", 0.3333, 0.1667, 0.1816], ["C", 0.5, 0.5, 0.1816], ["C", 0.6667, 0.8333, 0.1816], ["C", 0.5, 1.0, 0.1816], ["C", 0.6667, 0.3333, 0.1816], ["C", 0.8333, 0.6667, 0.1816], ["C", 0.8333, 0.1667, 0.1816], ["Si", 1.0, 0.5, 0.2236], ["Si", 0.1667, 0.8333, 0.2236], ["Si", 0.0, 0.0, 0.2236], ["Si", 0.1667, 0.3333, 0.2236], ["Si", 0.3333, 0.6667, 0.2236], ["Si", 0.3333, 0.1667, 0.2236], ["Si", 0.5, 0.5, 0.2236], ["Si", 0.6667, 0.8333, 0.2236], ["Si", 0.5, 1.0, 0.2236], ["Si", 0.6667, 0.3333, 0.2236], ["Si", 0.8333, 0.6667, 0.2236], ["Si", 0.8333, 0.1667, 0.2236], ["C", 0.1667, 0.6667, 0.2376], ["C", 0.3333, 0.0, 0.2376], ["C", 0.1667, 0.1667, 0.2376], ["C", 0.3333, 0.5, 0.2376], ["C", 0.5, 0.8333, 0.2376], ["C", 0.5, 0.3333, 0.2376], ["C", 0.6667, 0.6667, 0.2376], ["C", 0.8333, 0.0, 0.2376], ["C", 0.6667, 0.1667, 0.2376], ["C", 0.8333, 0.5, 0.2376], ["C", 0.0, 0.8333, 0.2376], ["C", 0.0, 0.3333, 0.2376], ["H", 0.1667, 0.6667, 0.2614], ["H", 0.3333, 0.0, 0.2614], ["H", 0.1667, 0.1667, 0.2614], ["H", 0.3333, 0.5, 0.2614], ["H", 0.5, 0.8333, 0.2614], ["H", 0.5, 0.3333, 0.2614], ["H", 0.6667, 0.6667, 0.2614], ["H", 0.8333, 0.0, 0.2614], ["H", 0.6667, 0.1667, 0.2614], ["H", 0.8333, 0.5, 0.2614], ["H", 0.0, 0.8333, 0.2614], ["H", 0.0, 0.3333, 0.2614], ["O", 0.1697, 0.8381, 0.6433], ["Sc", 0.1888, 0.7185, 0.6727], ["O", 0.886, 0.018, 0.9132], ["O", 0.3532, 0.8577, 0.7021], ["O", 0.8314, 0.1598, 0.9635], ["O", 0.7687, 0.4553, 0.9068], ["Ga", 0.8394, 0.5754, 0.84], ["O", 0.4101, 0.7871, 0.8196], ["O", 0.0468, 0.9721, 0.7969], ["O", 0.9893, 0.9953, 0.9633], ["Ga", 0.3965, 0.7075, 0.8584], ["O", 0.0735, 0.8935, 0.909], ["Ga", 0.9833, 0.8323, 0.7069], ["O", 0.0162, 0.7013, 0.8533], ["O", 0.1757, 0.2775, 0.7818], ["Ga", 0.8649, 0.9106, 0.7781], ["Ga", 0.653, 0.1544, 0.6684], ["O", 0.6866, 0.838, 0.645], ["Ga", 0.2261, 0.9871, 0.9393], ["Ga", 0.1123, 0.7534, 0.888], ["Ga", 0.1488, 0.514, 0.937], ["O", 0.1096, 0.6609, 0.7623], ["O", 0.6624, 0.5549, 0.8537], ["O", 0.3186, 0.6623, 0.6451], ["O", 0.5136, 0.1934, 0.6942], ["O", 0.9925, 0.5064, 0.647], ["O", 0.1653, 0.3455, 0.6471], ["O", 0.8032, 0.338, 0.6909], ["O", 0.7927, 0.5046, 0.744], ["Ga", 0.6788, 0.0733, 0.7622], ["O", 0.4931, 0.5548, 0.8021], ["O", 0.9975, 0.4926, 0.9654], ["O", 0.3399, 0.1901, 0.6442], ["O", 0.0647, 0.6197, 0.9177], ["Sc", 0.828, 0.2971, 0.8869], ["O", 0.3935, 0.2735, 0.8161], ["Ga", 0.6646, 0.1583, 0.9479], ["Ga", 0.4911, 0.9738, 0.8904], ["Ga", 0.754, 0.9515, 0.8486], ["O", 0.6806, 0.0204, 0.6929], ["O", 0.3138, 0.1497, 0.9625], ["O", 0.1657, 0.9929, 0.6954], ["Ga", 0.6856, 0.5613, 0.7689], ["O", 0.9111, 0.3443, 0.7913], ["Ga", 0.3447, 0.027, 0.7086], ["O", 0.8221, 0.5697, 0.7984], ["O", 0.5194, 0.6864, 0.6941], ["O", 0.3278, 0.6529, 0.9631], ["Ga", 0.6384, 0.511, 0.8948], ["Ga", 0.8417, 0.5231, 0.6698], ["O", 0.9927, 0.6715, 0.6933], ["Ga", 0.3746, 0.1516, 0.8779], ["Sc", 0.4654, 0.1879, 0.7767], ["Ga", 0.1865, 0.566, 0.7391], ["O", 0.3185, 0.5405, 0.9156], ["O", 0.308, 0.7945, 0.8799], ["Ga", 0.8867, 0.5402, 0.9401], ["O", 0.8109, 0.6522, 0.6448], ["Ga", 0.4405, 0.9716, 0.8241], ["O", 0.0194, 0.383, 0.7371], ["O", 0.7011, 0.737, 0.7639], ["Ga", 0.494, 0.3375, 0.669], ["Sc", 0.8251, 0.8386, 0.9359], ["O", 0.1516, 0.2098, 0.9048], ["Ga", 0.2046, 0.1019, 0.8185], ["Ga", 0.001, 0.1882, 0.9355], ["Ga", 0.0104, 0.2662, 0.7679], ["Sc", 0.9982, 0.3446, 0.6864], ["Ga", 0.475, 0.4544, 0.8367], ["O", 0.6917, 0.3338, 0.9631], ["O", 0.3529, 0.5119, 0.8574], ["O", 0.8977, 0.9188, 0.8575], ["Sc", 0.5305, 0.7504, 0.7853], ["O", 0.5752, 0.8675, 0.871], ["O", 0.6375, 0.6596, 0.9147], ["O", 0.3412, 0.3408, 0.6907], ["O", 0.9809, 0.8553, 0.7473], ["Sc", 0.1456, 0.8777, 0.7707], ["O", 0.5062, 0.0055, 0.964], ["Ga", 0.4834, 0.6305, 0.9423], ["O", 0.4905, 0.4894, 0.9637], ["O", 0.4871, 0.0866, 0.8573], ["O", 0.8263, 0.8394, 0.6922], ["O", 0.6075, 0.1117, 0.8009], ["O", 0.992, 0.1615, 0.6927], ["O", 0.8576, 0.0804, 0.7628], ["O", 0.8245, 0.168, 0.646], ["O", 0.5072, 0.5123, 0.645], ["O", 0.6318, 0.208, 0.7489], ["O", 0.507, 0.018, 0.6447], ["O", 0.3468, 0.5814, 0.7572], ["Sc", 0.3445, 0.5196, 0.674], ["O", 0.1907, 0.5448, 0.6972], ["Ga", 0.7799, 0.2464, 0.8222], ["O", 0.1716, 0.8329, 0.9638], ["Ga", 0.9235, 0.5086, 0.7719], ["O", 0.8428, 0.6649, 0.9618], ["O", 0.717, 0.8995, 0.8081], ["O", 0.3051, 0.9995, 0.8041], ["O", 0.2005, 0.0877, 0.8588], ["O", 0.6617, 0.1281, 0.908], ["Ga", 0.6762, 0.3487, 0.7193], ["Ga", 0.3578, 0.4255, 0.7738], ["Ga", 0.5277, 0.8535, 0.7088], ["O", 0.1425, 0.3332, 0.9622], ["O", 0.8159, 0.1515, 0.8517], ["O", 0.5055, 0.3877, 0.7597], ["O", 0.9928, 0.3427, 0.9144], ["O", 0.3193, 0.0425, 0.7487], ["O", 0.7972, 0.3858, 0.8481], ["Ga", 0.0316, 0.0231, 0.8854], ["O", 0.6629, 0.4908, 0.6902], ["O", 0.4472, 0.3507, 0.8844], ["Sc", 0.1655, 0.1608, 0.6734], ["O", 0.6519, 0.8098, 0.9624], ["Ga", 0.8328, 0.0024, 0.6718], ["Ga", 0.6744, 0.6827, 0.6719], ["Ga", 0.29, 0.3881, 0.8927], ["O", 0.3715, 0.0429, 0.9099], ["O", 0.5469, 0.8889, 0.7505], ["O", 0.6578, 0.3319, 0.6443], ["O", 0.9944, 0.0199, 0.6447]]}, "structure_after_r2scan": {"lattice_angstrom": [[9.228, 5.328, 0.0], [-9.228, 5.328, 0.0], [0.0, 0.0, 45.038]], "sites_fractional": [["Si", 0.0008, 0.5042, 0.6088], ["Si", 0.1687, 0.8378, 0.6082], ["Si", 0.9999, 0.0044, 0.6087], ["Si", 0.1675, 0.3376, 0.6096], ["Si", 0.333, 0.6697, 0.6089], ["Si", 0.3359, 0.1711, 0.6081], ["Si", 0.503, 0.5051, 0.6078], ["Si", 0.6705, 0.8375, 0.6087], ["Si", 0.5016, 0.0045, 0.6092], ["Si", 0.6659, 0.3346, 0.6074], ["Si", 0.8322, 0.6683, 0.6082], ["Si", 0.8337, 0.1702, 0.6083], ["C", 0.1668, 0.6688, 0.5945], ["C", 0.3353, 0.0043, 0.5945], ["C", 0.1678, 0.1706, 0.5951], ["C", 0.3344, 0.5026, 0.5952], ["C", 0.5014, 0.836, 0.5957], ["C", 0.5016, 0.3378, 0.5942], ["C", 0.6678, 0.6704, 0.5942], ["C", 0.834, 0.0043, 0.5945], ["C", 0.6682, 0.1697, 0.5942], ["C", 0.834, 0.5023, 0.5948], ["C", 0.9993, 0.8362, 0.5952], ["C", 0.0013, 0.3371, 0.5954], ["Si", 0.1666, 0.6667, 0.5527], ["Si", 0.3338, 0.0007, 0.5527], ["Si", 0.1667, 0.1673, 0.5529], ["Si", 0.3333, 0.5002, 0.5528], ["Si", 0.5001, 0.8337, 0.5531], ["Si", 0.5001, 0.334, 0.5523], ["Si", 0.6668, 0.6674, 0.5524], ["Si", 0.8332, 0.0007, 0.5526], ["Si", 0.6669, 0.1669, 0.5525], ["Si", 0.8337, 0.5004, 0.5526], ["Si", 0.9997, 0.8338, 0.5529], ["Si", 0.0003, 0.334, 0.5529], ["C", 0.1667, 0.5, 0.5387], ["C", 0.3333, 0.8333, 0.5387], ["C", 0.1667, 1.0, 0.5387], ["C", 0.3333, 0.3333, 0.5387], ["C", 0.5, 0.6667, 0.5387], ["C", 0.5, 0.1667, 0.5387], ["C", 0.6667, 0.5, 0.5387], ["C", 0.8333, 0.8333, 0.5387], ["C", 0.6667, 1.0, 0.5387], ["C", 0.8333, 0.3333, 0.5387], ["C", 0.0, 0.6667, 0.5387], ["C", 0.0, 0.1667, 0.5387], ["Si", 0.1667, 0.5, 0.4967], ["Si", 0.3333, 0.8333, 0.4967], ["Si", 0.1667, 1.0, 0.4967], ["Si", 0.3333, 0.3333, 0.4967], ["Si", 0.5, 0.6667, 0.4967], ["Si", 0.5, 0.1667, 0.4967], ["Si", 0.6667, 0.5, 0.4967], ["Si", 0.8333, 0.8333, 0.4967], ["Si", 0.6667, 1.0, 0.4967], ["Si", 0.8333, 0.3333, 0.4967], ["Si", 0.0, 0.6667, 0.4967], ["Si", 0.0, 0.1667, 0.4967], ["C", 0.1667, 0.6667, 0.4827], ["C", 0.3333, 0.0, 0.4827], ["C", 0.1667, 0.1667, 0.4827], ["C", 0.3333, 0.5, 0.4827], ["C", 0.5, 0.8333, 0.4827], ["C", 0.5, 0.3333, 0.4827], ["C", 0.6667, 0.6667, 0.4827], ["C", 0.8333, 0.0, 0.4827], ["C", 0.6667, 0.1667, 0.4827], ["C", 0.8333, 0.5, 0.4827], ["C", 0.0, 0.8333, 0.4827], ["C", 0.0, 0.3333, 0.4827], ["Si", 0.1667, 0.6667, 0.4407], ["Si", 0.3333, 0.0, 0.4407], ["Si", 0.1667, 0.1667, 0.4407], ["Si", 0.3333, 0.5, 0.4407], ["Si", 0.5, 0.8333, 0.4407], ["Si", 0.5, 0.3333, 0.4407], ["Si", 0.6667, 0.6667, 0.4407], ["Si", 0.8333, 0.0, 0.4407], ["Si", 0.6667, 0.1667, 0.4407], ["Si", 0.8333, 0.5, 0.4407], ["Si", 0.0, 0.8333, 0.4407], ["Si", 0.0, 0.3333, 0.4407], ["C", 1.0, 0.5, 0.4269], ["C", 0.1667, 0.8333, 0.4269], ["C", 0.0, 0.0, 0.4269], ["C", 0.1667, 0.3333, 0.4269], ["C", 0.3333, 0.6667, 0.4269], ["C", 0.3333, 0.1667, 0.4269], ["C", 0.5, 0.5, 0.4269], ["C", 0.6667, 0.8333, 0.4269], ["C", 0.5, 1.0, 0.4269], ["C", 0.6667, 0.3333, 0.4269], ["C", 0.8333, 0.6667, 0.4269], ["C", 0.8333, 0.1667, 0.4269], ["Si", 1.0, 0.5, 0.3848], ["Si", 0.1667, 0.8333, 0.3848], ["Si", 0.0, 0.0, 0.3848], ["Si", 0.1667, 0.3333, 0.3848], ["Si", 0.3333, 0.6667, 0.3848], ["Si", 0.3333, 0.1667, 0.3848], ["Si", 0.5, 0.5, 0.3848], ["Si", 0.6667, 0.8333, 0.3848], ["Si", 0.5, 1.0, 0.3848], ["Si", 0.6667, 0.3333, 0.3848], ["Si", 0.8333, 0.6667, 0.3848], ["Si", 0.8333, 0.1667, 0.3848], ["C", 0.1667, 0.6667, 0.3708], ["C", 0.3333, 0.0, 0.3708], ["C", 0.1667, 0.1667, 0.3708], ["C", 0.3333, 0.5, 0.3708], ["C", 0.5, 0.8333, 0.3708], ["C", 0.5, 0.3333, 0.3708], ["C", 0.6667, 0.6667, 0.3708], ["C", 0.8333, 0.0, 0.3708], ["C", 0.6667, 0.1667, 0.3708], ["C", 0.8333, 0.5, 0.3708], ["C", 0.0, 0.8333, 0.3708], ["C", 0.0, 0.3333, 0.3708], ["H", 0.1667, 0.6667, 0.3471], ["H", 0.3333, 0.0, 0.3471], ["H", 0.1667, 0.1667, 0.3471], ["H", 0.3333, 0.5, 0.3471], ["H", 0.5, 0.8333, 0.3471], ["H", 0.5, 0.3333, 0.3471], ["H", 0.6667, 0.6667, 0.3471], ["H", 0.8333, 0.0, 0.3471], ["H", 0.6667, 0.1667, 0.3471], ["H", 0.8333, 0.5, 0.3471], ["H", 0.0, 0.8333, 0.3471], ["H", 0.0, 0.3333, 0.3471], ["Si", 0.9989, 0.4954, 0.0021], ["Si", 0.1676, 0.831, 0.9999], ["Si", 0.9984, 0.9976, 0.9998], ["Si", 0.1633, 0.3302, 0.9993], ["Si", 0.3305, 0.6615, 0.9999], ["Si", 0.3289, 0.1602, 0.9984], ["Si", 0.497, 0.4929, 0.9996], ["Si", 0.6619, 0.8268, 0.9997], ["Si", 0.4975, 0.9964, 0.0002], ["Si", 0.668, 0.3305, 0.9996], ["Si", 0.8349, 0.6643, 0.9995], ["Si", 0.8332, 0.1623, 0.0007], ["C", 0.1658, 0.6636, 0.014], ["C", 0.3324, 0.9973, 0.0141], ["C", 0.1649, 0.1648, 0.0132], ["C", 0.331, 0.4956, 0.0137], ["C", 0.4973, 0.8289, 0.0134], ["C", 0.4986, 0.3275, 0.0127], ["C", 0.6663, 0.6624, 0.0132], ["C", 0.8299, 0.9944, 0.0137], ["C", 0.6664, 0.1636, 0.014], ["C", 0.8325, 0.4982, 0.0139], ["C", 0.9997, 0.8313, 0.0134], ["C", 0.9983, 0.3291, 0.0146], ["Si", 0.167, 0.6665, 0.0559], ["Si", 0.3332, 0.9998, 0.0557], ["Si", 0.1665, 0.1666, 0.0554], ["Si", 0.3325, 0.4988, 0.0556], ["Si", 0.4994, 0.8324, 0.0556], ["Si", 0.4994, 0.3318, 0.0552], ["Si", 0.6669, 0.666, 0.0555], ["Si", 0.8324, 0.9987, 0.0557], ["Si", 0.6665, 0.1662, 0.0558], ["Si", 0.8328, 0.4999, 0.0559], ["Si", 0.9999, 0.8331, 0.0556], ["Si", 0.9998, 0.3323, 0.0562], ["C", 0.1667, 0.5, 0.0698], ["C", 0.3333, 0.8333, 0.0698], ["C", 0.1667, 1.0, 0.0698], ["C", 0.3333, 0.3333, 0.0698], ["C", 0.5, 0.6667, 0.0698], ["C", 0.5, 0.1667, 0.0698], ["C", 0.6667, 0.5, 0.0698], ["C", 0.8333, 0.8333, 0.0698], ["C", 0.6667, 1.0, 0.0698], ["C", 0.8333, 0.3333, 0.0698], ["C", 0.0, 0.6667, 0.0698], ["C", 0.0, 0.1667, 0.0698], ["Si", 0.1667, 0.5, 0.1118], ["Si", 0.3333, 0.8333, 0.1118], ["Si", 0.1667, 1.0, 0.1118], ["Si", 0.3333, 0.3333, 0.1118], ["Si", 0.5, 0.6667, 0.1118], ["Si", 0.5, 0.1667, 0.1118], ["Si", 0.6667, 0.5, 0.1118], ["Si", 0.8333, 0.8333, 0.1118], ["Si", 0.6667, 1.0, 0.1118], ["Si", 0.8333, 0.3333, 0.1118], ["Si", 0.0, 0.6667, 0.1118], ["Si", 0.0, 0.1667, 0.1118], ["C", 0.1667, 0.6667, 0.1258], ["C", 0.3333, 0.0, 0.1258], ["C", 0.1667, 0.1667, 0.1258], ["C", 0.3333, 0.5, 0.1258], ["C", 0.5, 0.8333, 0.1258], ["C", 0.5, 0.3333, 0.1258], ["C", 0.6667, 0.6667, 0.1258], ["C", 0.8333, 0.0, 0.1258], ["C", 0.6667, 0.1667, 0.1258], ["C", 0.8333, 0.5, 0.1258], ["C", 0.0, 0.8333, 0.1258], ["C", 0.0, 0.3333, 0.1258], ["Si", 0.1667, 0.6667, 0.1677], ["Si", 0.3333, 0.0, 0.1677], ["Si", 0.1667, 0.1667, 0.1677], ["Si", 0.3333, 0.5, 0.1677], ["Si", 0.5, 0.8333, 0.1677], ["Si", 0.5, 0.3333, 0.1677], ["Si", 0.6667, 0.6667, 0.1677], ["Si", 0.8333, 0.0, 0.1677], ["Si", 0.6667, 0.1667, 0.1677], ["Si", 0.8333, 0.5, 0.1677], ["Si", 0.0, 0.8333, 0.1677], ["Si", 0.0, 0.3333, 0.1677], ["C", 1.0, 0.5, 0.1816], ["C", 0.1667, 0.8333, 0.1816], ["C", 0.0, 0.0, 0.1816], ["C", 0.1667, 0.3333, 0.1816], ["C", 0.3333, 0.6667, 0.1816], ["C", 0.3333, 0.1667, 0.1816], ["C", 0.5, 0.5, 0.1816], ["C", 0.6667, 0.8333, 0.1816], ["C", 0.5, 1.0, 0.1816], ["C", 0.6667, 0.3333, 0.1816], ["C", 0.8333, 0.6667, 0.1816], ["C", 0.8333, 0.1667, 0.1816], ["Si", 1.0, 0.5, 0.2236], ["Si", 0.1667, 0.8333, 0.2236], ["Si", 0.0, 0.0, 0.2236], ["Si", 0.1667, 0.3333, 0.2236], ["Si", 0.3333, 0.6667, 0.2236], ["Si", 0.3333, 0.1667, 0.2236], ["Si", 0.5, 0.5, 0.2236], ["Si", 0.6667, 0.8333, 0.2236], ["Si", 0.5, 1.0, 0.2236], ["Si", 0.6667, 0.3333, 0.2236], ["Si", 0.8333, 0.6667, 0.2236], ["Si", 0.8333, 0.1667, 0.2236], ["C", 0.1667, 0.6667, 0.2376], ["C", 0.3333, 0.0, 0.2376], ["C", 0.1667, 0.1667, 0.2376], ["C", 0.3333, 0.5, 0.2376], ["C", 0.5, 0.8333, 0.2376], ["C", 0.5, 0.3333, 0.2376], ["C", 0.6667, 0.6667, 0.2376], ["C", 0.8333, 0.0, 0.2376], ["C", 0.6667, 0.1667, 0.2376], ["C", 0.8333, 0.5, 0.2376], ["C", 0.0, 0.8333, 0.2376], ["C", 0.0, 0.3333, 0.2376], ["H", 0.1667, 0.6667, 0.2614], ["H", 0.3333, 0.0, 0.2614], ["H", 0.1667, 0.1667, 0.2614], ["H", 0.3333, 0.5, 0.2614], ["H", 0.5, 0.8333, 0.2614], ["H", 0.5, 0.3333, 0.2614], ["H", 0.6667, 0.6667, 0.2614], ["H", 0.8333, 0.0, 0.2614], ["H", 0.6667, 0.1667, 0.2614], ["H", 0.8333, 0.5, 0.2614], ["H", 0.0, 0.8333, 0.2614], ["H", 0.0, 0.3333, 0.2614], ["O", 0.1743, 0.8371, 0.6436], ["Sc", 0.1956, 0.7178, 0.6727], ["O", 0.8914, 0.0128, 0.9129], ["O", 0.3598, 0.8546, 0.7028], ["O", 0.8315, 0.1577, 0.9636], ["O", 0.777, 0.457, 0.9071], ["Ga", 0.8488, 0.5692, 0.8397], ["O", 0.4219, 0.7849, 0.8199], ["O", 0.0605, 0.973, 0.7972], ["O", 0.9878, 0.998, 0.9634], ["Ga", 0.4057, 0.7034, 0.8588], ["O", 0.0862, 0.8917, 0.9088], ["Ga", 0.991, 0.8319, 0.7074], ["O", 0.0247, 0.6942, 0.8536], ["O", 0.1933, 0.2811, 0.7811], ["Ga", 0.8783, 0.9119, 0.779], ["Ga", 0.6579, 0.1542, 0.6682], ["O", 0.6932, 0.8391, 0.6451], ["Ga", 0.2374, 0.9845, 0.9396], ["Ga", 0.1221, 0.7505, 0.8882], ["Ga", 0.1513, 0.5072, 0.9378], ["O", 0.1266, 0.6684, 0.7621], ["O", 0.6713, 0.5516, 0.8532], ["O", 0.3216, 0.66, 0.6453], ["O", 0.5211, 0.1925, 0.6946], ["O", 0.9957, 0.5056, 0.6463], ["O", 0.1668, 0.3452, 0.6467], ["O", 0.8127, 0.3383, 0.6903], ["O", 0.8104, 0.5035, 0.7432], ["Ga", 0.6932, 0.075, 0.7627], ["O", 0.4927, 0.5537, 0.8029], ["O", 0.9986, 0.4906, 0.9655], ["O", 0.3436, 0.1902, 0.6444], ["O", 0.0709, 0.6154, 0.9175], ["Sc", 0.8342, 0.2948, 0.8881], ["O", 0.4063, 0.2708, 0.8167], ["Ga", 0.6652, 0.1571, 0.9484], ["Ga", 0.5005, 0.9707, 0.8908], ["Ga", 0.7646, 0.9488, 0.8498], ["O", 0.6873, 0.0201, 0.6924], ["O", 0.3142, 0.1469, 0.9625], ["O", 0.1741, 0.9934, 0.6961], ["Ga", 0.7101, 0.5619, 0.7686], ["O", 0.9238, 0.339, 0.7948], ["Ga", 0.3532, 0.0259, 0.7091], ["O", 0.8388, 0.5613, 0.798], ["O", 0.5263, 0.6868, 0.694], ["O", 0.3285, 0.6506, 0.9631], ["Ga", 0.6461, 0.5104, 0.8947], ["Ga", 0.8472, 0.5242, 0.67], ["O", 0.9999, 0.6724, 0.693], ["Ga", 0.3854, 0.1496, 0.8784], ["Sc", 0.4786, 0.1886, 0.7773], ["Ga", 0.1997, 0.5703, 0.7387], ["O", 0.3222, 0.5359, 0.9157], ["O", 0.3175, 0.7913, 0.88], ["Ga", 0.8949, 0.5444, 0.9402], ["O", 0.8143, 0.6509, 0.6449], ["Ga", 0.451, 0.9684, 0.8243], ["O", 0.0245, 0.3983, 0.7434], ["O", 0.7163, 0.7338, 0.7663], ["Ga", 0.5006, 0.3372, 0.6689], ["Sc", 0.8235, 0.8347, 0.9367], ["O", 0.1588, 0.2057, 0.9056], ["Ga", 0.2183, 0.0987, 0.8193], ["Ga", 0.0034, 0.1806, 0.9366], ["Ga", 0.024, 0.2684, 0.7706], ["Sc", 0.0024, 0.3416, 0.6784], ["Ga", 0.4833, 0.4522, 0.8366], ["O", 0.6913, 0.3315, 0.9631], ["O", 0.3618, 0.5082, 0.858], ["O", 0.9108, 0.9182, 0.8575], ["Sc", 0.5445, 0.7506, 0.7859], ["O", 0.5842, 0.8638, 0.8714], ["O", 0.6411, 0.6572, 0.9146], ["O", 0.3473, 0.34, 0.6907], ["O", 0.9921, 0.8575, 0.7476], ["Sc", 0.1573, 0.8768, 0.771], ["O", 0.5058, 0.0042, 0.964], ["Ga", 0.4851, 0.629, 0.9427], ["O", 0.4917, 0.4885, 0.9638], ["O", 0.4955, 0.0824, 0.8576], ["O", 0.8339, 0.8393, 0.6925], ["O", 0.6173, 0.109, 0.8011], ["O", 0.9979, 0.1656, 0.6919], ["O", 0.8723, 0.0825, 0.7636], ["O", 0.8319, 0.173, 0.6456], ["O", 0.5113, 0.5118, 0.6452], ["O", 0.6461, 0.2097, 0.7493], ["O", 0.5118, 0.0173, 0.6449], ["O", 0.363, 0.5845, 0.7552], ["Sc", 0.3509, 0.5194, 0.6744], ["O", 0.1889, 0.5348, 0.6969], ["Ga", 0.7869, 0.2408, 0.8237], ["O", 0.1722, 0.8295, 0.964], ["Ga", 0.9427, 0.4977, 0.7701], ["O", 0.8455, 0.6658, 0.9618], ["O", 0.7296, 0.9001, 0.8087], ["O", 0.3168, 0.9976, 0.8043], ["O", 0.2117, 0.0867, 0.8595], ["O", 0.6677, 0.126, 0.9086], ["Ga", 0.6878, 0.3477, 0.7193], ["Ga", 0.3739, 0.4304, 0.7726], ["Ga", 0.5369, 0.8542, 0.7092], ["O", 0.1445, 0.3318, 0.9625], ["O", 0.822, 0.1467, 0.8534], ["O", 0.5243, 0.3919, 0.7608], ["O", 0.9977, 0.3364, 0.915], ["O", 0.333, 0.0429, 0.7491], ["O", 0.8001, 0.3797, 0.8491], ["Ga", 0.0407, 0.0195, 0.8862], ["O", 0.669, 0.4896, 0.6906], ["O", 0.4561, 0.3482, 0.8851], ["Sc", 0.1715, 0.159, 0.6736], ["O", 0.652, 0.8088, 0.9624], ["Ga", 0.8392, 0.0011, 0.6719], ["Ga", 0.6814, 0.6842, 0.6715], ["Ga", 0.2976, 0.3837, 0.8935], ["O", 0.3816, 0.0406, 0.9103], ["O", 0.5631, 0.8905, 0.7506], ["O", 0.6597, 0.3303, 0.6444], ["O", 0.9989, 0.0201, 0.6449]]}, "definitions": "The barrier for holes is the channel's valence edge less the insulator's, and that for electrons is the insulator's conduction edge less the channel's. By our own rule, the glass's valence edge passes over one filled level for every 20 anions, which in oxides usually puts it 0.2 to 0.7 eV under the highest, and with nitrogen can put it further. Its conduction edge passes over up to as many empty levels that are spread over fewer than ten atoms.", "run_times": ["r²SCAN and HSE06 on the channel's crystal (8 atoms): 8 s on 16 vCPUs (Intel Xeon).", "melt, quench and vibrations of the glass with PET-MAD, 6 runs (125 atoms): 1,047 to 1,181 s each on 4 vCPUs (Intel Xeon).", "r²SCAN relaxation of the glass in the DFT code, 6 runs (125 atoms): 151 to 430 s each on 16 vCPUs (AMD EPYC, Intel Xeon).", "levels of the glass in the DFT code, once with HSE06 and twice with dielectric-dependent PBE0, 6 runs (125 atoms): 502 to 1,189 s each on 16 vCPUs (AMD EPYC, Intel Xeon).", "melt and quench of the insulator on the channel with PET-MAD, 10 runs (290 atoms): 743 to 1,878 s each on 16 vCPUs (AMD EPYC, Intel Xeon).", "r²SCAN relaxation of the stack in the DFT code, 10 runs (386 atoms): 214 to 629 s each on 16 vCPUs (AMD EPYC, Intel Xeon)."]}